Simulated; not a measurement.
{"formula": "Hf3Au4Ge2", "space_group": "P-62m", "property": "electric field gradients and quadrupole couplings", "method": {"name": "r²SCAN", "program": "dft", "known_error": "These runs use's own PAW data, which differ from the ground state's."}, "notes": ["The gradients are for atoms at rest. Vzz is the tensor's principal value of largest size. A coupling is the size of eQVzz/h, for the isotope's tabulated quadrupole moment Q (Stone, IAEA, INDC(NDS)-0833, 2021). A site's number counts its element's sites in the structure's order.", "Spin–orbit coupling is left out, which can move the gradients at and beside Hf and Au. In our tests it moved some heavy elements' by next to nothing, and Bi's in Bi₂Se₃ by over half."], "caution": "Some of these results are doubtful; see the notes after them.", "values": {"sites": {"Hf": {"Vzz_1e21_V_per_m2": -8.01, "asymmetry": 0.01, "isotope": "177Hf", "quadrupole_coupling_size_MHz": 652, "highest_NQR_line_MHz": 140}, "Au1": {"Vzz_1e21_V_per_m2": 0.8, "asymmetry": 0.0, "Vzz_axis": "along c", "isotope": "197Au", "quadrupole_coupling_size_MHz": 10.5, "highest_NQR_line_MHz": 5.27}, "Au2": {"Vzz_1e21_V_per_m2": -10.7, "asymmetry": 0.15, "Vzz_axis": "along c", "isotope": "197Au", "quadrupole_coupling_size_MHz": 141, "highest_NQR_line_MHz": 70.7}, "Ge": {"Vzz_1e21_V_per_m2": -7.2, "asymmetry": 0.0, "isotope": "73Ge", "quadrupole_coupling_size_MHz": 34.1, "highest_NQR_line_MHz": 5.69}}}, "structure": {"cell": {"a": 7.029, "c": 3.836}, "sites": [["Hf", "3f", 0.4016, 0, 0], ["Au", "1a", 0, 0, 0], ["Au", "3g", 0.719, 0, 0.5], ["Ge", "2d", "1/3", "2/3", 0.5]], "relaxed_in": "r²SCAN", "starting_structure": "a guess, made by putting other elements into another crystal's structure, and relaxing or resizing it with learned potentials"}, "ground_state": {"method": "r²SCAN", "program": "dft", "energy_above_hull_meV_per_atom": 72, "magnetic_order": "none"}, "notes_on_the_results": {"notes": ["At Au1, a coarser mesh of k-points changes the gradient by 9%.", "By Löwdin's projections in the DFT code, Au1's d orbitals hold 9.55 electrons, and dxy + dx²−y² − (dxz + dyz)/2 − dz² is −0.06, with z along the axis of Vzz; Au2's d orbitals hold 9.55 electrons, and dxy + dx²−y² − (dxz + dyz)/2 − dz² is −0.04, with z along the axis of Vzz. These counts move charge from anions to cations, so they compare only between sites with like neighbours, and to about 0.03 electron. A positive imbalance makes Vzz more positive, but uneven p orbitals, which aren't counted, often outweigh it.", "The gradient at Au1 and Au2 is less sure than the known error says. Those of linear gold(I) were 11 to 38% too small, and those of square-planar gold(III) up to 1.9 mm/s off, most of all where the measured one is near zero.", "At Hf and Ge, a coarser mesh of k-points may change the gradient by up to a quarter, or by 0.04 × 10²¹ V/m² where it is small."]}, "run_times": {"this_property": ["r²SCAN single point with electric field gradients (9 atoms, 3,024 k-points): 5.9 min on 4 vCPUs (Intel Xeon).", "r²SCAN single point with electric field gradients on a coarser k-mesh as a check (9 atoms, 1,377 k-points): 38 s on 4 vCPUs (AMD EPYC).", "r²SCAN single point (9 atoms, 637 k-points): 96 s on 4 vCPUs (Intel Xeon).", "Together these used 33 vCPU-minutes."]}}